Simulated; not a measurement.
{"formula": "Nb2P4O15", "space_group": "P2_1", "property": "large polarons", "method": {"name": "r²SCAN, by Fröhlich's model and Feynman's solution of it, from the band masses, the Born charges and the vibrations at Γ", "program": "dft", "known_error": "In our tests on six simple semiconductors and halides, the electrons' coupling lay within 20% of the value that follows from measurements in five (listed by Devreese, arXiv:cond-mat/0004497) and was half of it in CuCl (whose measured phonon we took from memory), and holes, edges of d or f bands and compounds of Pb, Bi or Po weren't tested."}, "notes": ["Masses are in electron masses, at the polar phonons' energy from each band edge, and α is the Fröhlich coupling. The model leaves out short-range forces, which can trap a carrier whatever its α.", "Here k is in the reciprocal vectors of the cell that is given.", "The remaining notes are on the crystal's structure and ground state.", "In a wide-gap oxide of Ti, V, Nb, Ta, Mo or W, the gap in r²SCAN is typically 0 to 15% below the measured edge of absorption, by our tests."], "structure": {"cell": {"a": 8.435, "b": 6.649, "c": 10.951, "beta": 105.79}, "sites": [["Nb", "2a", 0.1961, 0, 0.4017], ["Nb", "2a", 0.2158, 0.9766, 0.8975], ["P", "2a", 0.1732, 0.6731, 0.1432], ["P", "2a", 0.1901, 0.2971, 0.6577], ["P", "2a", 0.413, 0.6149, 0.6113], ["P", "2a", 0.4163, 0.3512, 0.1456], ["O", "2a", 0.0153, 0.5566, 0.094], ["O", "2a", 0.0355, 0.4152, 0.5983], ["O", "2a", 0.1606, 0.2149, 0.3159], ["O", "2a", 0.1707, 0.809, 0.7769], ["O", "2a", 0.1735, 0.809, 0.2534], ["O", "2a", 0.1993, 0.2271, 0.7909], ["O", "2a", 0.2193, 0.1273, 0.5739], ["O", "2a", 0.2218, 0.7826, 0.0376], ["O", "2a", 0.2815, 0.7108, 0.5113], ["O", "2a", 0.3089, 0.1986, 0.0661], ["O", "2a", 0.319, 0.5193, 0.1975], ["O", "2a", 0.3451, 0.4425, 0.6823], ["O", "2a", 0.4463, 0.0215, 0.4294], ["O", "2a", 0.464, 0.957, 0.9143], ["O", "2a", 0.4818, 0.7692, 0.7213]], "relaxed_in": "r²SCAN", "starting_structure": "a calculated one from the Materials Project"}, "values": {"electron_frohlich_coupling": 7.08, "electron_polaron_binding_meV": null, "electron_polaron_mass_m_e": null, "hole_frohlich_coupling": null, "hole_polaron_binding_meV": null, "hole_polaron_mass_m_e": null, "mean_longitudinal_polar_phonon_meV": 80}, "ground_state": {"method": "r²SCAN", "program": "dft", "energy_above_hull_meV_per_atom": 15, "magnetic_order": "none"}, "notes_on_the_results": {"notes": ["ε∞ is 2.84 and ε₀ is 7.20, and 1/ε∞ − 1/ε₀, as a mean over directions, is 0.212. The longitudinal polar modes that screen most lie between 39 and 160 meV. One mean stands for them only roughly.", "Electrons, at Γ: the conductivity mass is 5.3, and α uses ⟨√m⟩² = 6.0. Summed over the polar modes, α is 7.08, and with a mean phonon of 81 meV the length √(ħ/2mω) is 2.8 Å. The polaron is bound by 663 meV, and its mass is 160. With the band's anisotropy, the coupling is taken to add to the polaron's mass as α = 7.96 would in a round band. By direction and band, the masses run from about 3.3 to 15 or more, so one mass stands for them only roughly. The polaron's binding and mass count as no value, since so strongly coupled a carrier may well trap itself and hop, which a large polaron's model doesn't describe.", "Holes, at Γ: the conductivity mass is 14, and α uses ⟨√m⟩² = 17. Summed over the polar modes, α is 12.08, and with a mean phonon of 80 meV the length √(ħ/2mω) is 1.7 Å. The polaron is bound by 1460 meV, and its mass is 5500. By direction and band, the masses run from about 9.8 to 56 or more, so one mass stands for them only roughly. The polaron's binding and mass are unsure, since so strongly coupled a carrier may well trap itself and hop, which a large polaron's model doesn't describe. None of these numbers for the holes counts as a value, since in r²SCAN another valley at a point near k = (0.5, 0.47, 0), or a flat stretch of the band, lies within 0.05 eV of their edge, and the model leaves that out.", "The remaining notes are on the crystal's structure and ground state.", "The crystal's relaxation began in space group P1 with 42 atoms in the primitive cell, and ended within 0.03 Å of the higher symmetry of space group P2_1."]}, "run_times": {"this_property": ["r²SCAN DFPT Γ-point phonons, permittivity and Born charges with their ground state (42 atoms, 18 k-points, further k-points of its own for the field's response): 4.5 min on 16 vCPUs (AMD EPYC).", "r²SCAN single point with band energies, 4 runs (42 atoms, 18 k-points): from 16 s (bands at 7 k-points) to 2.2 min (bands at 189 k-points) on 16 vCPUs (AMD EPYC), summing to 3.2 min.", "Together these used 2.0 vCPU-hours."]}}